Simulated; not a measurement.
{"formula": "Ag4GeO5", "space_group": "I4", "property": "relaxed structure and formation energy", "method": {"name": "r²SCAN", "program": "dft", "known_error": "On oxides and halides in our tests, it missed measured formation enthalpies by 0.07 eV per atom and volumes by 1% on average. Its competing phases and elements may have used any of our builds. Put on one zero, their energies agreed within 0.13 meV per atom in nine of ten, but about one magnetic run in fifty ended in another state."}, "notes": ["A learned potential took the relaxation's first steps, and DFT finished it. No distortion of lower symmetry was looked for, except any that an order of spins or orbitals brings, so the crystal may be unstable against one.", "The hull is built from a list of measured and predicted phases of these elements, in the same method. Most of those were relaxed by a learned potential and then loosely by DFT, which in a few left the potential's cell as it was.", "In our tests the cohesive energies of 22 transition metals missed by 0.4 eV per atom on average, and a compound carries its elements' errors in proportion.", "A label such as O1 counts that element's sites, in the structure's order.", "The formation energy is relative to fcc Ag, diamond Ge and O₂ molecules.", "Our list of phases has no other structure of this formula, so none was compared.", "r²SCAN puts Cu's and Ag's filled d levels too high, so such a compound's gap is typically 0.8 to 1.5 eV too narrow, and can close."], "caution": "Some of these results are doubtful; see the notes after them.", "values": {"formation_energy_eV_per_atom": -0.578, "energy_above_hull_meV_per_atom": 80, "cohesive_energy_eV_per_atom": 3.53, "band_gap_eV": 0.16, "gap_is_direct": false, "least_direct_gap_eV": 0.32, "density_g_per_cm3": 7.48, "volume_Å3_per_atom": 12.97, "magnetic_order": "none", "dimensions_of_bonding": 3, "is_polar": true, "nearest_neighbours_Å": {"Ge–O": 1.82, "Ag–O": 2.2}, "neighbours": {"Ag": "6 O at 2.20 to 2.80 Å and 1 Ag at 2.91 Å [AgO₆ octahedron, uneven bonds, angles 68 to 104°]", "Ge": "5 O (1 at 1.82 and 4 at 1.86 Å) [GeO₅ square pyramid]", "O1": "1 Ge at 1.82 Å and 4 Ag at 2.32 Å", "O2": "1 Ge at 1.86 Å and 5 Ag at 2.20 to 2.80 Å"}, "shortest_distances_of_other_pairs_Å": {"Ag–Ge": 3.11}, "lowest_mixture_of_other_formulas": [{"formula": "Ag4GeO4", "space_group": "P4_2/n", "share_of_atoms": 0.45, "formation_energy_eV_per_atom": -0.717, "structure_is_by_analogy": true}, {"formula": "AgO", "space_group": "P2_1/c", "share_of_atoms": 0.4, "formation_energy_eV_per_atom": -0.156, "structure_is_from": "the Materials Project"}, {"formula": "GeO2", "space_group": "P4_2/mnm", "share_of_atoms": 0.15, "formation_energy_eV_per_atom": -1.818, "structure_is_from": "the Materials Project"}], "energy_above_that_mixture_meV_per_atom": 80}, "structure": {"cell": {"a": 6.914, "c": 5.426}, "sites": [["Ag", "8c", 0.0944, 0.3121, 0], ["Ge", "2a", 0, 0, 0.435], ["O", "2a", 0, 0, 0.0993], ["O", "8c", 0.0887, 0.2474, 0.5086]], "relaxed_in": "r²SCAN", "before_relaxation": {"source": "a calculated one from the Alexandria database", "space_group": "I4", "cell": {"a": 7.019, "c": 5.585}, "sites": [["Ag", "8c", 0.0973, 0.31, 0], ["Ge", "2a", 0, 0, 0.4293], ["O", "2a", 0, 0, 0.0973], ["O", "8c", 0.0856, 0.2481, 0.5028]]}}, "notes_on_the_results": {"notes": ["With a gap as narrow as this crystal's, r²SCAN can put the wrong valley lowest, as it does in Ge.", "Through its 6 O, Ag shares edges with 9 Ag and 2 Ge, and corners with 5 Ag (Ag–O–Ag 153 to 161°) and 2 Ge. Through its 5 O, Ge shares edges with 8 Ag, and corners with 8 Ag.", "The Ag₄GeO₄ in the mixture lies 17 meV per atom below a measured form, which is in space group P-1 (COD 8103406).", "No lower state came from starting with parallel or opposed spins.", "The band gap is indirect, from a point near k = (0.46, 0.46, 0.39) to Γ. The least direct gap lies at a point near k = (0, 0, 0.39). Here k is in the reciprocal axes of the conventional cell."]}, "run_times": {"relaxation_and_ground_state": ["The learned potential PET-MAD, first guess at the structure, which DFT may not use (10 atoms): 11 s on 4 vCPUs (Intel Xeon).", "r²SCAN single point, 7 runs (10 atoms): from 7 s (96 k-points, light settings) to 23 s (96 k-points, spin-polarised, light settings) on 4 vCPUs (AMD EPYC), summing to 1.7 min.", "r²SCAN single point (20 atoms, 96 k-points, spin-polarised, light settings): 14 s on 16 vCPUs (AMD EPYC).", "r²SCAN relaxation (10 atoms, 7×7×7 k-mesh, 6 steps): 14 s on 16 vCPUs (AMD EPYC).", "r²SCAN single point with band energies, 3 runs (10 atoms, 192 k-points): from 12 s (bands at 31 k-points) to 20 s (bands at 126 k-points) on 4 vCPUs (AMD EPYC), summing to 47 s.", "Together these used 18 vCPU-minutes."]}}